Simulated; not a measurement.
{"formula": "V2CrNi", "space_group": "P4/mmm", "property": "plasma frequency and Fermi velocity", "method": {"name": "r²SCAN", "program": "The DFT code and BoltzTraP2 26.3.1", "known_error": "In our tests on 28 metals, its plasma frequencies missed the measured ones by 13% in the median and were mostly too high, most of all in the magnets Fe and FeSn, at 1.7 and 2.6 times the measured."}, "notes": ["BoltzTraP2 interpolated the bands from 360 irreducible k-points. The sums over the Fermi surface are at 300 K, without spin–orbit coupling. The plasma frequency is Drude's, unscreened. All electrons are taken to have one mean free path λ, which isn't calculated. Correlations that make electrons heavier are left out.", "These are the figures of the magnetic order that is given, and can change much with that order.", "The remaining notes are on the crystal's structure and ground state.", "r²SCAN puts the magnetic metals Cr, Fe and Co too low in energy beside many of their compounds, so one that has been made can seem unstable, most of all where that element is among its competing phases.", "r²SCAN can give a metal moments that are too large, or that the real one lacks, and can choose the wrong order."], "structure": {"cell": {"a": 4.093, "c": 2.977}, "sites": [["V", "2e", 0, 0.5, 0.5], ["Cr", "1a", 0, 0, 0], ["Ni", "1c", 0.5, 0.5, 0]], "relaxed_in": "r²SCAN", "starting_structure": "a calculated one from the Alexandria database"}, "values": {"plasma_frequency_eV": 3.8, "rms_fermi_velocity_1e5_m_per_s": 3.69, "resistivity_times_mean_free_path_1e-16_ohm_m2": 14.0, "lowest_plasma_frequency_eV": 3.39, "highest_plasma_frequency_eV": 4.51, "resistivity_times_mean_free_path_along_best_axis_1e-16_ohm_m2": 10.0, "resistivity_times_mean_free_path_along_worst_axis_1e-16_ohm_m2": 17.4, "spin_polarisation_of_current_percent": 1}, "ground_state": {"method": "r²SCAN", "program": "dft", "energy_above_hull_meV_per_atom": 63, "magnetic_order": "ferrimagnetic"}, "notes_on_the_results": {"notes": ["The plasma frequency is 3.39 eV in the ab plane and 4.51 along c, with a root mean square of 3.80.", "The resistivity times λ is 17.4 × 10⁻¹⁶ Ω m² in the ab plane and 10.0 along c, with a harmonic mean of 14.0.", "The mean plasma frequency is 2.70 eV for the majority spin and 2.67 eV for the minority spin, which add in squares. In these sums the two spins have 0.35 and 0.16 states per eV and atom, with root-mean-square velocities of 3.15 and 4.68 × 10⁵ m/s. With one relaxation time, the current's spin polarisation is 1%, in favour of the majority spin."]}, "run_times": {"this_property": ["r²SCAN single point with band energies, 3 runs (4 atoms, 4,312 k-points, spin-polarised): from 11 s (bands at 150 k-points) to 14 s (bands at 360 k-points) on 16 vCPUs (Intel Xeon), summing to 38 s.", "BoltzTraP2, band interpolation and Boltzmann transport, 2 runs (4 atoms, 11 bands): 13 s (360 irreducible k-points) and 16 s (150 irreducible k-points) on 4 vCPUs (AMD EPYC).", "Together these used 12 vCPU-minutes."]}}